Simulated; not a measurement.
{"formula": "La2ScAgO", "space_group": "P4/mmm", "property": "optical response and colour of a metal", "method": {"name": "r²SCAN", "program": "dft", "known_error": "In our tests on 21 metals, its reflectance near 633 nm missed the measured one by 4 percentage points in the median, but by 19 to 28 in copper, TiN and AuAl₂, and in an earlier test by 38 in VN."}, "notes": ["The spectrum is that of independent particles, without local fields or spin–orbit coupling. The free electrons' damping isn't calculated, but taken as 0.1 eV. The transitions between bands are smeared by 0.1 eV, and their lifetimes, which would smooth peaks and dips, are left out.", "A reflectance is a flat surface's at normal incidence, and the colour is that of its mirror reflection in daylight. They and ε are means over polarisations. The film is free-standing and has that mean ε, and the sunlight is AM1.5G. The sphere is far smaller than the wavelength, and a value for a range is a mean over photon energy.", "r²SCAN puts the filled d bands of Ag too high, so any transitions from them begin too low, in a true metal by some tenths of an eV. These are the figures of the magnetic order that is given, and can change much with that order. The plasma energy and colour can be far off if the moments are false. r²SCAN misplaces the f levels of La, so the transitions from or to them are unreliable.", "The lowest plasmon is taken as the first energy at which ε₁ rises through zero with an ε₂ under 2, or under 5 if that zero is sharp. The strongest peak of energy loss can lie far higher. Over 8 eV ε₁ often grazes zero, so the plasmon can be many eV wide, and another zero could have counted. Its energy hasn't been tested against measurement."], "caution": "The crystal's structure or ground state is in some doubt; see the notes after the results.", "structure": {"cell": {"a": 5.278, "c": 4.173}, "sites": [["La", "2e", 0, 0.5, 0.5], ["Sc", "1a", 0, 0, 0], ["Ag", "1c", 0.5, 0.5, 0], ["O", "1b", 0, 0, 0.5]], "relaxed_in": "r²SCAN", "starting_structure": "a calculated one from the Alexandria database"}, "values": {"unscreened_plasma_energy_of_free_electrons_eV": 3.62, "least_unscreened_plasma_energy_over_polarisations_eV": 3.14, "polarisation_of_plasmon_and_onset": "across c", "lowest_plasmon_eV": 11.49, "interband_onset_eV": null, "reflectance_percent": {"450 nm": 44, "550 nm": 61, "633 nm": 60, "650 nm": 58}, "permittivity_at_633_nm": {"ε1": -5.6, "ε2": 21}, "interband_ε2": {"0.5 eV": 27, "0.75 eV": 25, "1 eV": 28, "1.25 eV": 22, "1.5 eV": 19, "2 eV": 20, "3 eV": 6.9, "5 eV": 4.4}, "plasmonic_quality_−ε1/ε2_at_633_nm": 0.27, "colour_CIELAB": {"L*": 82, "a*": -4, "b*": 14, "C*": 14}, "sunlight_absorbed_by_an_opaque_piece_percent": 44, "daylight_through_a_10_nm_film_percent": 32, "width_of_hyperbolic_range_eV": 0.0, "absorption_of_a_small_sphere_in_water_um2_per_um3": {"400 to 700 nm": 27, "700 to 1350 nm": 6.6}, "mean_interband_ε2_from_800_to_2500_nm": 24}, "ground_state": {"method": "r²SCAN", "program": "dft", "energy_above_hull_meV_per_atom": 91, "magnetic_order": "ferromagnetic", "kind_of_order_is_decided_in_this_method": false}, "notes_on_the_results": {"notes": ["The free electrons' plasma energy is 3.62 eV (3.8 across c and 3.1 along c). The plasmon is given for light polarised across c, where the crystal conducts best. That polarisation's ε₁ first rises through zero at 1.64 eV, but with an ε₂ of 17 that is too damped to count as a plasmon. The lowest zero that is sharp, or has little loss, is the plasmon at 11.49 eV.", "Up to 8 eV, the mean ε₂ of the transitions between bands has a local peak of 5.4 at 5.6 eV. For light polarised across c, the ε₂ of the transitions between bands is already over 1 at 0.3 eV, the lowest energy that is looked at, so no onset is given. A clear window, in which it stays under 1 just above the plasmon, is looked for only where the plasmon lies under 5 eV.", "At 633 nm, depending on the polarisation, it reflects 59% across c and 62% along c, a contrast of 3 points.", "The absorption of a small sphere of it in water has no strong, clear peak between 0.5 and 5 eV, but rises to 67 μm² per μm³ by 5 eV. The sphere's plasmon needs ε₁ near −3.5 and a small ε₂.", "From 6.76 eV to 8 eV, the highest that is looked at, ε₁ is negative for one polarisation and positive for another, and that is the widest of several such stretches. But to count as hyperbolic it has to be larger in size than ε₂ in both, and no such range is 0.05 eV wide. Within that stretch it comes nearest at 7.27 eV, where ε is 0.81 + 2.5i across c and −0.91 + 2.7i along c.", "The remaining notes are on the crystal's structure and ground state.", "The magnetic order is undecided, since the lowest states are too close to rank with confidence. DFT often gives a metal weak moments that the real one lacks, so this one's may not be real."]}, "run_times": {"this_property": ["r²SCAN single point with independent-particle optics (5 atoms, 768 k-points, 384-point k-mesh for the optics, 94 bands, k·p interpolation between the k-points, spin-polarised): 68 s on 4 vCPUs (AMD EPYC)."]}}